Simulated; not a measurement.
{"formula": "Ba2PtSi3", "space_group": "Fmmm", "property": "orbital make-up of the electronic states", "method": {"name": "r²SCAN, with Löwdin's projections of the states", "program": "our DFT code", "known_error": "In our tests on 61 crystals, our DFT code and VASP agreed within 0.05 eV on a centre and 1 point on a share nine times in ten, but another choice of orbitals often changes a share by 10 to 60% of itself, and typically moves a centre by 0.1 eV, or by 0.3 for an early metal's d and 0.7 for a metal's p."}, "notes": ["Our DFT code projects the states on free atoms' orbitals, made orthogonal by Löwdin's method, and our own script averages over energy, so counts and shares are approximate.", "A shell's centre is the mean energy of the middle 80% of its filled states, over all its element's atoms, and its marks are the means around their 10% and 90% points. Its count includes its share of the bonds, so a formally empty shell has one too.", "Energies are from the Fermi level, and states are counted down to −12 eV, or −17 for Ba 5p and Si 3p. A shell may have gaps between its marks, so its centre is a mean and needn't be a level. Weight in a distant band can pull a mark far out, and the centre too.", "Densities of states are of both spins, and are converged to about 5%, except beside narrow peaks and in dips. Those at the Fermi level are averaged over about 0.1 eV, so beside a steep edge they take in its tail.", "The rest of the states lies in shells that aren't named, such as most elements' outer s, or in no orbital, as between the atoms. Most metals' empty p shells aren't projected on, so their neighbours' counts and shares take in part of that weight.", "The empty d shell of Ba is projected on for the shares, and not for the counts.", "The d shell of Ba is wide enough to take in part of the neighbours' states, so its weight at the Fermi level can be too high.", "These states are calculated without spin–orbit coupling, which would split Ba 5p and Pt 5d."], "structure": {"cell": {"a": 8.389, "b": 10.077, "c": 14.511}, "sites": [["Ba", "8f", 0.25, 0.25, 0.25], ["Ba", "8h", 0, 0.2475, 0], ["Pt", "8i", 0, 0, 0.167], ["Si", "8i", 0, 0, 0.3329], ["Si", "16n", 0.2494, 0, 0.0837]], "relaxed_in": "r²SCAN", "starting_structure": "a calculated one from the Alexandria database"}, "values": {"filled_shells": {"Ba 5p": {"electrons_per_atom": 6.0, "centre_eV": -13.45, "lower_mark_eV": -13.8, "upper_mark_eV": -12.6}, "Pt 5d": {"electrons_per_atom": 9.2, "centre_eV": -3.29, "lower_mark_eV": -4.8, "upper_mark_eV": -1.6}, "Si 3p": {"electrons_per_atom": 3.3, "centre_eV": -2.75, "lower_mark_eV": -7.2, "upper_mark_eV": -0.5}}, "states_at_the_fermi_level_per_eV_per_atom": 0.54, "mean_states_per_eV_per_atom_in_ranges_from_the_fermi_level": {"−1.5 to 0 eV": 0.59, "−0.3 to 0 eV": 0.49, "0 to 0.3 eV": 0.47, "0 to 1.5 eV": 0.38}, "shares_at_the_fermi_level_percent": {"Si 3p": 48, "Ba 5d": 33, "Pt 5d": 11, "the rest": 8}, "states_at_the_fermi_level_per_eV_per_atom_of_its_element": {"Ba 5d": 0.53, "Pt 5d": 0.36, "Si 3p": 0.52}}, "ground_state": {"method": "r²SCAN", "program": "our DFT code", "energy_above_hull_meV_per_atom": 14, "magnetic_order": "none"}, "notes_on_the_results": {"notes": ["Within 1.5 eV of the Fermi level the density of states, per eV and atom and averaged over about 0.1 eV, is highest (0.80) at −1.15 eV. It stays above half of that from −1.98 to +0.23 eV, which reaches beyond those 1.5 eV. Within 1.5 eV of the Fermi level it is lowest (0.25) at +0.35 eV."]}, "run_times": {"this_property": ["Our DFT code, r²SCAN single point with density of states, 2 runs (12 atoms, 6×6×6 k-mesh, 11×11×11 k-mesh for the density of states): 35 to 36 s each on 16 vCPUs (AMD EPYC).", "Of these, the runs added for the analysis of the shells (methods run: r²SCAN) used 9.6 vCPU-minutes.", "Of these, the runs added for the analysis of the Fermi level (methods run: r²SCAN) used 9.3 vCPU-minutes.", "A calculation may also rest on runs that weren't added for it."]}}